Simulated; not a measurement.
{"formula": "C9H12Cl2NO4P", "space_group": "P-1", "property": "electric field gradients and quadrupole couplings", "method": {"name": "r²SCAN+rVV10", "program": "dft", "known_error": "In our tests on 74 crystals, 83 quadrupole couplings of various elements lay typically 10% from the measured ones, and within 25% four times in five, though small ones can be far off."}, "notes": ["The gradients are for atoms at rest. Vzz is the tensor's principal value of largest size. A coupling is the size of eQVzz/h, for the isotope's tabulated quadrupole moment Q (Stone, IAEA, INDC(NDS)-0833, 2021). A site's number counts its element's sites in the structure's order.", "Our tests had no ²H, and no ¹⁴N in a molecule. Where water or a CH₃, NH₃ or NH₄ group turns, a measured coupling is an average, and can be far smaller.", "The remaining notes are on the crystal's structure and ground state.", "In a crystal of molecules, the gap in r²SCAN+rVV10 was typically 35 to 45% narrower than by G₀W₀ in our tests."], "structure": {"cell": {"a": 7.716, "b": 7.825, "c": 11.054, "alpha": 97.23, "beta": 110.54, "gamma": 101.56}, "sites": [["C", "2i", -0.0086, 0.2307, 0.4868], ["C", "2i", 0.0296, 0.7738, 0.3953], ["C", "2i", 0.0691, 0.8685, 0.8079], ["C", "2i", 0.1003, 0.3523, 0.72], ["C", "2i", 0.1403, 0.3594, 0.4765], ["C", "2i", 0.1744, 0.3836, 0.3611], ["C", "2i", 0.1541, 0.3507, 0.1377], ["C", "2i", 0.2483, 0.4814, 0.7139], ["C", "2i", 0.2683, 0.4874, 0.5946], ["H", "2i", 0.0348, 0.9662, 0.7476], ["H", "2i", 0.0254, 0.7383, 0.1679], ["H", "2i", 0.1137, 0.8648, 0.5997], ["H", "2i", 0.0939, 0.9253, 0.9092], ["H", "2i", 0.0336, 0.3777, 0.062], ["H", "2i", 0.1485, 0.8703, 0.3913], ["H", "2i", 0.198, 0.8341, 0.8047], ["H", "2i", 0.1995, 0.2447, 0.0929], ["H", "2i", 0.2901, 0.4986, 0.3759], ["H", "2i", 0.2725, 0.4708, 0.1814], ["H", "2i", 0.347, 0.5776, 0.8029], ["H", "2i", 0.4532, 0.7148, 0.6638], ["P", "2i", 0.4022, 0.9332, 0.1979], ["O", "2i", 0.0864, 0.3557, 0.8368], ["O", "2i", 0.1898, 0.881, 0.1498], ["O", "2i", 0.4079, 0.6121, 0.5869], ["O", "2i", 0.4926, 0.8775, 0.7797], ["N", "2i", 0.0917, 0.2911, 0.2394], ["Cl", "2i", 0.4895, 0.1557, 0.6315], ["Cl", "2i", 0.4852, 0.7838, 0.0743]], "relaxed_in": "r²SCAN+rVV10", "starting_structure": "a measured one from the Crystallography Open Database"}, "values": {"sites": {"C1": {"Vzz_1e21_V_per_m2": 3.49, "asymmetry": 0.25}, "C2": {"Vzz_1e21_V_per_m2": 1.55, "asymmetry": 0.49}, "C3": {"Vzz_1e21_V_per_m2": 3.73, "asymmetry": 0.13}, "C4": {"Vzz_1e21_V_per_m2": -3.87, "asymmetry": 0.5}, "C5": {"Vzz_1e21_V_per_m2": -0.71, "asymmetry": 0.63}, "C6": {"Vzz_1e21_V_per_m2": 3.99, "asymmetry": 0.77}, "C7": {"Vzz_1e21_V_per_m2": 3.76, "asymmetry": 0.04}, "C8": {"Vzz_1e21_V_per_m2": 1.0, "asymmetry": 0.04}, "C9": {"Vzz_1e21_V_per_m2": -3.58, "asymmetry": 0.45}, "H1": {"Vzz_1e21_V_per_m2": 2.77, "asymmetry": 0.07, "isotope": "2H", "quadrupole_coupling_size_MHz": 0.191, "highest_NQR_line_MHz": 0.147}, "H2": {"Vzz_1e21_V_per_m2": 2.74, "asymmetry": 0.15, "isotope": "2H", "quadrupole_coupling_size_MHz": 0.189, "highest_NQR_line_MHz": 0.149}, "H3": {"Vzz_1e21_V_per_m2": 2.91, "asymmetry": 0.07, "isotope": "2H", "quadrupole_coupling_size_MHz": 0.201, "highest_NQR_line_MHz": 0.154}, "H4": {"Vzz_1e21_V_per_m2": 2.74, "asymmetry": 0.1, "isotope": "2H", "quadrupole_coupling_size_MHz": 0.189, "highest_NQR_line_MHz": 0.147}, "H5": {"Vzz_1e21_V_per_m2": 2.74, "asymmetry": 0.08, "isotope": "2H", "quadrupole_coupling_size_MHz": 0.189, "highest_NQR_line_MHz": 0.146}, "H6": {"Vzz_1e21_V_per_m2": 2.88, "asymmetry": 0.09, "isotope": "2H", "quadrupole_coupling_size_MHz": 0.199, "highest_NQR_line_MHz": 0.154}, "H7": {"Vzz_1e21_V_per_m2": 2.62, "asymmetry": 0.06, "isotope": "2H", "quadrupole_coupling_size_MHz": 0.181, "highest_NQR_line_MHz": 0.139}, "H8": {"Vzz_1e21_V_per_m2": 2.72, "asymmetry": 0.08, "isotope": "2H", "quadrupole_coupling_size_MHz": 0.188, "highest_NQR_line_MHz": 0.145}, "H9": {"Vzz_1e21_V_per_m2": 2.69, "asymmetry": 0.09, "isotope": "2H", "quadrupole_coupling_size_MHz": 0.186, "highest_NQR_line_MHz": 0.144}, "H10": {"Vzz_1e21_V_per_m2": 2.76, "asymmetry": 0.09, "isotope": "2H", "quadrupole_coupling_size_MHz": 0.191, "highest_NQR_line_MHz": 0.147}, "H11": {"Vzz_1e21_V_per_m2": 2.88, "asymmetry": 0.09, "isotope": "2H", "quadrupole_coupling_size_MHz": 0.199, "highest_NQR_line_MHz": 0.154}, "H12": {"Vzz_1e21_V_per_m2": 2.68, "asymmetry": 0.18, "isotope": "2H", "quadrupole_coupling_size_MHz": 0.185, "highest_NQR_line_MHz": 0.147}, "P": {"Vzz_1e21_V_per_m2": -8.79, "asymmetry": 0.49}, "O1": {"Vzz_1e21_V_per_m2": 14.0, "asymmetry": 0.38, "isotope": "17O", "quadrupole_coupling_size_MHz": 8.64, "highest_NQR_line_MHz": 2.52}, "O2": {"Vzz_1e21_V_per_m2": 8.19, "asymmetry": 0.15, "isotope": "17O", "quadrupole_coupling_size_MHz": 5.07, "highest_NQR_line_MHz": 1.51}, "O3": {"Vzz_1e21_V_per_m2": 14.5, "asymmetry": 0.58, "isotope": "17O", "quadrupole_coupling_size_MHz": 8.97, "highest_NQR_line_MHz": 2.55}, "O4": {"Vzz_1e21_V_per_m2": 8.25, "asymmetry": 0.24, "isotope": "17O", "quadrupole_coupling_size_MHz": 5.11, "highest_NQR_line_MHz": 1.52}, "N": {"Vzz_1e21_V_per_m2": -4.65, "asymmetry": 0.06, "isotope": "14N", "quadrupole_coupling_size_MHz": 2.3, "highest_NQR_line_MHz": 1.76}, "Cl1": {"Vzz_1e21_V_per_m2": 25.8, "asymmetry": 0.02, "Vzz_axis": "towards a neighbouring P", "isotope": "35Cl", "quadrupole_coupling_size_MHz": 51.0, "highest_NQR_line_MHz": 25.5}, "Cl2": {"Vzz_1e21_V_per_m2": 26.7, "asymmetry": 0.03, "Vzz_axis": "towards a neighbouring P", "isotope": "35Cl", "quadrupole_coupling_size_MHz": 52.7, "highest_NQR_line_MHz": 26.3}}}, "ground_state": {"method": "r²SCAN+rVV10", "program": "dft", "energy_above_hull_meV_per_atom": 189, "magnetic_order": "none"}, "notes_on_the_results": {"notes": ["By Löwdin's projections, Cl1's p orbital along the axis of Vzz holds 1.47 electrons, and the two across it 1.93 each on average; Cl2's p orbital along the axis of Vzz holds 1.46 electrons, and the two across it 1.93 each on average. These counts move charge from anions to cations, so they compare only between sites with like neighbours, and to about 0.03 electron. In our tests such counts followed large changes of a gradient, but not always those of about 10%.", "The remaining notes are on the crystal's structure and ground state.", "Its volume ends 7% smaller than in the measured structure from which it began. The calculation leaves out thermal and zero-point expansion."]}, "run_times": {"this_property": ["r²SCAN+rVV10 single point with electric field gradients (58 atoms, 75 k-points): 28 s on 16 vCPUs (AMD EPYC).", "r²SCAN+rVV10 single point (58 atoms, 75 k-points): 33 s on 16 vCPUs (AMD EPYC).", "Together these used 16 vCPU-minutes."]}}